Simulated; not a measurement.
{"formula": "La8C3N", "space_group": "P6_3mc", "property": "magnetic ground state among collinear orders", "method": {"name": "r²SCAN", "program": "dft", "known_error": "On metals with no moment on V to Ni or in an f shell in our tests, it told rightly whether a magnet has a net moment or is an antiferromagnet in 4 of 7, gave moments to 7 of 18 that have no magnetic order, and made weak magnets' moments several times too large. Its competing phases and elements may have used any of our builds. Put on one zero, their energies agreed within 0.13 meV per atom in nine of ten, but about one magnetic run in fifty ended in another state."}, "notes": ["The moments are spins alone, and a site's is that within a sphere whose radius is about 0.4 of its atom's shortest bond.", "A label such as La1 counts that element's sites, in the structure's order."], "caution": "Some of these results are doubtful; see the notes after them.", "structure": {"cell": {"a": 7.602, "c": 12.608}, "sites": [["La", "2a", 0, 0, 0], ["La", "2b", "1/3", "2/3", 0.2241], ["La", "6c", 0.1689, 0.8311, 0.7307], ["La", "6c", 0.4879, 0.5121, 0.991], ["C", "6c", 0.1657, 0.8343, 0.1084], ["N", "2b", "1/3", "2/3", 0.8695]], "relaxed_in": "r²SCAN", "starting_structure": "a calculated one from the Alexandria database"}, "values": {"magnetic_order": "antiferromagnetic", "kind_of_order_is_decided_in_this_method": true, "net_moment_μB_per_formula_unit": 0.0, "site_moments_μB": {"La1": [0.04, -0.04], "La3": [0.05, -0.05], "La4": [0.08, -0.08]}, "list_of_orders": [{"order": "the ground state's order", "energy_meV_per_magnetic_atom": -7.8}, {"order": "parallel spins", "energy_meV_per_magnetic_atom": 0}, {"order": "no moments", "energy_meV_per_magnetic_atom": 17.3}]}, "ground_state": {"method": "r²SCAN", "program": "dft", "energy_above_hull_meV_per_atom": 72}, "notes_on_the_results": {"notes": ["By their coarse meshes of k-points, the list's energies can be several meV off.", "Spins are parallel out to 3.85 Å, and opposed in all of the La3–La4 pairs at 3.90 Å and in none of the La4–La4 pairs at 4.08 Å. The spins form (001) layers 3.0 to 3.3 Å apart, two up and two down. The pairs that N bridges at over 140° are La–N–La at 5.33 Å (178°), all opposed. Only some starts reach its moments, and DFT often gives such a metal moments that the real one lacks, so this one's may not be real.", "This is the lowest state found from eight collinear starts. The list's distances and energies, per magnetic atom, are from rougher runs with fewer k-points, on the structure relaxed from parallel spins. With the two compared states relaxed and with the full k-points, this state lies 9.1 meV per magnetic atom below parallel spins. Most of the moment lies outside the spheres of the atoms that count as magnetic, so these energies aren't couplings between those atoms' spins. The atoms that count as magnetic here are 3/4 of the La."]}}